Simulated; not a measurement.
{"formula": "MnTiO4", "space_group": "P2/c", "property": "magnetic ground state among collinear orders", "method": {"name": "r²SCAN+U (U = 1.7 eV on Mn and 1.4 eV on Ti)", "program": "dft", "known_error": "On oxides and halides with a U in our tests, it told rightly whether a magnet has a net moment or is an antiferromagnet in 158 of 184, missed measured ordered moments by 0.3 μB on average, and gave an order to 10 of 11 that really have none. Its competing phases and elements may have used any of our builds. Put on one zero, their energies agreed within 0.13 meV per atom in nine of ten, but about one magnetic run in fifty ended in another state."}, "notes": ["The moments are spins alone, and a site's is that within a sphere whose radius is about 0.4 of its atom's shortest bond.", "In our tests on oxides, the gap in r²SCAN with a U missed measured ones by 0.5 eV on average, and was about as often too wide as too narrow."], "caution": "Some of these results are doubtful; see the notes after them.", "values": {"magnetic_order": "antiferromagnetic", "kind_of_order_is_decided_in_this_method": true, "net_moment_μB_per_formula_unit": 0.0, "site_moments_μB": {"Mn": [2.59, -2.59]}, "list_of_orders": [{"order": "the ground state's order (spins opposed in none of the Mn–Mn pairs at 2.89 Å, all at 4.42 Å, none at 4.56 Å and none at 5.40 Å)", "energy_meV_per_magnetic_atom": -4.3}, {"order": "spins opposed in none of the Mn–Mn pairs at 2.89 Å, all at 4.42 Å, all at 4.56 Å and all at 5.40 Å", "energy_meV_per_magnetic_atom": -3.0}, {"order": "spins opposed in half of the Mn–Mn pairs at 2.89 Å, all at 4.42 Å, half at 4.56 Å and all at 5.40 Å", "energy_meV_per_magnetic_atom": -1.4}, {"order": "spins opposed in none of the Mn–Mn pairs at 2.89 Å, none at 4.42 Å, all at 4.56 Å and all at 5.40 Å", "energy_meV_per_magnetic_atom": -1.3}, {"order": "spins opposed in all of the Mn–Mn pairs at 2.89 Å, all at 4.42 Å, none at 4.56 Å and all at 5.40 Å", "energy_meV_per_magnetic_atom": -0.2}, {"order": "parallel spins", "energy_meV_per_magnetic_atom": 0}]}, "structure": {"cell": {"a": 4.419, "b": 5.4, "c": 4.886, "beta": 91.41}, "sites": [["Mn", "2e", 0, 0.1435, 0.25], ["Ti", "2f", 0.5, 0.6567, 0.25], ["O", "4g", 0.2254, 0.1125, 0.9263], ["O", "4g", 0.2655, 0.3798, 0.4143]], "relaxed_in": "r²SCAN+U (U = 1.7 eV on Mn and 1.4 eV on Ti)", "starting_structure": "a calculated one from the Alexandria database"}, "ground_state": {"method": "r²SCAN+U", "program": "dft", "energy_above_hull_meV_per_atom": 28}, "notes_on_the_results": {"notes": ["By their coarse meshes of k-points, the list's energies can be several meV off.", "Another structure of this formula, one from Alexandria in space group P2_1/c, lies 9 meV per atom below the crystal.", "Spins are parallel out to 2.89 Å, and opposed in all of the Mn–Mn pairs at 4.42 Å and in none at 4.56 Å. The spins form alternating (100) layers, 4.4 Å apart.", "This is the lowest state found from 13 collinear starts. The list's distances and energies, per Mn, are from rougher runs with fewer k-points, on the structure relaxed from parallel spins. With the full k-points, and relaxed only where that promised a gain, this state lies 4.3 meV per Mn below parallel spins. Relaxing this order promised next to no gain, so its structure is the one to which the parallel start relaxed. The list leaves out further states, from −0.2 up."]}}